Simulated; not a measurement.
{"formula": "C6H2CaO4S", "space_group": "Pbcm", "property": "spin–orbit splittings at the band edges", "method": {"name": "r²SCAN with spin–orbit coupling", "program": "dft", "known_error": "In our tests on 11 semiconductors with no atom heavier than tellurium, r²SCAN's split-off energies were typically 5% under the measured ones (in Carrier and Wei, arXiv:cond-mat/0403409), while its gaps are usually too narrow, and its spin splittings have had only one test against measurement (Sakano et al., arXiv:1205.3005)."}, "notes": ["The bands, and so the gap, were made self-consistent with spin–orbit coupling, with no atom moved.", "The crystal has an inversion, which with time reversal keeps every level twofold, so no band's spins are split.", "Coordinates of k are in the reciprocal axes of the conventional cell.", "The remaining notes are on the crystal's structure and ground state.", "The gap in r²SCAN+rVV10 is typically 20 to 30% too narrow, by our tests."], "values": {"r²SCAN_gap_without_the_coupling_eV": 2.99, "r²SCAN_gap_with_the_coupling_eV": 2.99, "valence_top_at": "near k = (0.33, 0, 0)", "conduction_bottom_at": "zone-boundary point k = (0.5, 0, 0)", "valence_spin_splitting_meV": 0, "valence_spin_splitting_coefficient_α_eV_Å": 0, "conduction_spin_splitting_meV": 0, "conduction_spin_splitting_coefficient_α_eV_Å": 0}, "structure": {"cell": {"a": 5.333, "b": 6.816, "c": 18.079}, "sites": [["Ca", "4c", 0.1562, 0.25, 0], ["H", "8e", 0.1058, 0.5265, 0.1768], ["C", "8e", 0.0479, 0.5219, 0.7112], ["C", "8e", 0.2679, 0.5951, 0.6822], ["C", "8e", 0.3366, 0.6124, 0.6036], ["O", "8e", 0.1686, 0.5641, 0.5562], ["O", "8e", 0.4482, 0.1712, 0.5877], ["S", "4d", 0.4725, 0.8332, 0.25]], "relaxed_in": "r²SCAN+rVV10", "starting_structure": "a measured one from the Crystallography Open Database"}, "ground_state": {"method": "r²SCAN+rVV10", "program": "dft", "energy_above_hull_meV_per_atom": 182, "magnetic_order": "none"}, "notes_on_the_results": {"notes": ["Without the coupling, neither edge is a threefold level that lies clear of the other bands, so no split-off energy is given."]}, "run_times": {"this_property": ["r²SCAN single point (56 atoms, 16 k-points): 21 s on 4 vCPUs (AMD EPYC).", "r²SCAN single point (56 atoms, 60 k-points): 16 s on 16 vCPUs (AMD EPYC).", "r²SCAN single point with band energies, 3 runs (56 atoms, 16 k-points): from 9 s (bands at 6 k-points) to 22 s (bands at 35 k-points) on 16 vCPUs (AMD EPYC), summing to 45 s.", "r²SCAN+SOC single point with band energies (56 atoms, 16 k-points, with a search for the band edges over many further k-points): 33 s on 16 vCPUs (AMD EPYC).", "Together these used 26 vCPU-minutes."]}}